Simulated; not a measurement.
{"formula": "Sr2ZnInO5", "space_group": "Cmc2_1", "property": "orbital make-up of the electronic states", "method": {"name": "r²SCAN, with Löwdin's projections of the states", "program": "our DFT code", "known_error": "In our tests on 61 crystals, our DFT code and VASP agreed within 0.05 eV on a centre and 1 point on a share nine times in ten, but another choice of orbitals often changes a share by 10 to 60% of itself, and typically moves a centre by 0.1 eV, or by 0.3 for an early metal's d and 0.7 for a metal's p."}, "notes": ["Our DFT code projects the states on free atoms' orbitals, made orthogonal by Löwdin's method, and our own script averages over energy, so counts and shares are approximate.", "A shell's centre is the mean energy of the middle 80% of its filled states, over all its element's atoms, and its marks are the means around their 10% and 90% points. Its count includes its share of the bonds, so a formally empty shell has one too.", "What a shell has below the lowest energy that is counted, as in the 2s bands of N, O and F, is left out, so its count can be short.", "In our tests against measurement (in arXiv:1505.05245 and arXiv:2007.11150), r²SCAN put the d states of Zn and Cd 1.6 to 3.2 eV too high.", "Energies are from the valence-band top, and states are counted down to −12 eV, or −17 for Zn 3d and In 5s. A shell may have gaps between its marks, so its centre is a mean and needn't be a level. Weight in a distant band can pull a mark far out, and the centre too.", "The shares of the highest filled and the lowest empty state are means over any states that are degenerate with them. Those within 0.3 eV can differ, since a flatter band nearby can outweigh that state.", "The rest of the states lies in shells that aren't named, such as most elements' outer s, or in no orbital, as between the atoms. Most metals' empty p shells aren't projected on, so their neighbours' counts and shares take in part of that weight.", "The empty d shell of Sr is projected on for the shares, and not for the counts.", "The d shell of Sr is wide enough to take in part of the neighbours' states, so its weight in the filled states can be too high.", "These states are calculated without spin–orbit coupling, which would split In 5p.", "The remaining notes are on the crystal's structure and ground state.", "Where the moments lie on non-metals, the gap in r²SCAN can be far narrower than a hybrid functional's.", "r²SCAN can choose the wrong magnetic order, or give one to a crystal that really has none."], "caution": "The crystal's structure or ground state is in some doubt; see the notes after the results.", "structure": {"cell": {"a": 3.423, "b": 13.757, "c": 10.379}, "sites": [["Sr", "4a", 0, 0.1191, 0], ["Sr", "4a", 0, 0.1303, 0.3854], ["Zn", "4a", 0, 0.4903, 0.2047], ["In", "4a", 0, 0.2006, 0.6751], ["O", "4a", 0, 0.0445, 0.6332], ["O", "4a", 0, 0.295, 0.0377], ["O", "4a", 0, 0.3202, 0.3162], ["O", "4a", 0, 0.3569, 0.6946], ["O", "4a", 0, 0.4873, 0.3944]], "relaxed_in": "r²SCAN", "starting_structure": "a calculated one from the Alexandria database"}, "values": {"filled_shells": {"Zn 3d": {"electrons_per_atom": 9.9, "centre_eV": -4.65, "lower_mark_eV": -5.4, "upper_mark_eV": -2.2}, "In 5s": {"electrons_per_atom": 0.6, "centre_eV": -4.66, "lower_mark_eV": -5.5, "upper_mark_eV": -3.1}, "In 5p": {"electrons_per_atom": 0.7, "centre_eV": -2.76, "lower_mark_eV": -4.3, "upper_mark_eV": -1.5}, "O 2p": {"electrons_per_atom": 5.1, "centre_eV": -1.8, "lower_mark_eV": -4.4, "upper_mark_eV": -0.5}}, "shares_within_0.3_eV_of_the_valence_band_top_percent": {"O 2p": 86, "Zn 3d": 10, "Sr 4d": 1, "the rest": 3}, "shares_within_0.3_eV_of_the_conduction_band_bottom_percent": {"O 2p": 90, "Sr 4d": 4, "Zn 3d": 2, "In 5p": 1, "the rest": 4}, "shares_of_the_highest_filled_state_percent": {"O 2p": 86, "Zn 3d": 10, "Sr 4d": 1, "the rest": 2}, "shares_of_the_lowest_empty_state_percent": {"O 2p": 86, "Sr 4d": 4, "Zn 3d": 2, "In 5p": 1, "the rest": 7}, "other_spins_edge_below_the_valence_band_top_eV": 0.17, "other_spins_edge_above_the_conduction_band_bottom_eV": 2.37, "top_and_bottom_have_opposite_spins": false}, "ground_state": {"method": "r²SCAN", "program": "our DFT code", "energy_above_hull_meV_per_atom": 97, "magnetic_order": "ferromagnetic", "kind_of_order_is_decided_in_this_method": false}, "notes_on_the_results": {"notes": ["The remaining notes are on the crystal's structure and ground state.", "The magnetic order is undecided, since the lowest states are too close to rank with confidence.", "The gap depends on the order: in r²SCAN and on the same k-points, another state, with opposed spins and no net moment, has a gap that is 0.16 eV wider."]}, "run_times": {"this_property": ["Our DFT code, r²SCAN single point with density of states, 2 runs (18 atoms, 243 k-points, 1,734-point k-mesh for the density of states, spin-polarised): 3.4 to 3.5 min each on 16 vCPUs (AMD EPYC).", "Of these, the runs added for the analysis of the shells (methods run: r²SCAN) used 54 vCPU-minutes.", "Of these, the runs added for the analysis of the band edges (methods run: r²SCAN) used 57 vCPU-minutes.", "A calculation may also rest on runs that weren't added for it."]}}